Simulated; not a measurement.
{"material": "an amorphous solid of 10.0% Ga, 30.0% Ge, 60.0% Se by atoms", "nominal_atomic_percent": {"Ga": 10.0, "Ge": 30.0, "Se": 60.0}, "how_its_cells_were_made": "A learned potential (a NEP) cooled 6 melts of about 100 atoms (starting temperature 1200 K) at 0.7 K/ps, under 0.3 GPa, and another, PET-MAD, annealed them. VASP, in r²SCAN+rVV10 without spin, then relaxed each glass's atoms and volume at 0 K. The melts were cooled under a load, which was chosen to bring six trial glasses near their measured densities. So fast a quench leaves more disorder than a real glass has, and the composition may really crystallise or unmix.", "cell": "Number 6 of 6. One cell's values scatter about the glass's.", "atoms_in_the_cell": {"Ga": 10, "Ge": 30, "Se": 60}, "structure": {"method": "A learned potential's quench, last relaxed in r²SCAN+rVV10 by our DFT code.", "cubic_cell_side_angstrom": 14.06, "positions_angstrom": {"Ga": [[10.78, 13.83, 11.41], [8.62, 5.92, 12.14], [7.28, 3.5, 4.86], [11.36, 3.45, 5.25], [2.95, 13.79, 10.67], [13.71, 12.49, 9.53], [1.69, 1.58, 8.25], [0.14, 13.54, 13.05], [5.57, 11.23, 3.07], [12.62, 8.99, 2.87]], "Ge": [[11.64, 1.79, 1.61], [1.61, 6.99, 10.22], [7.23, 8.66, 12.01], [9.07, 0.48, 5.6], [9.63, 10.56, 9.99], [0.68, 6.65, 2.77], [6.93, 0.93, 11.75], [7.47, 7.99, 8.14], [4.62, 2.04, 9.35], [12.78, 8.81, 8.64], [13.44, 7.56, 5.79], [2.57, 4.11, 6.32], [1.66, 9.66, 4.14], [1.81, 9.36, 9.72], [0.41, 5.78, 13.37], [4.22, 9.94, 7.97], [3.29, 13.95, 2.4], [10.03, 12.41, 8.38], [6.38, 9.36, 5.67], [13.24, 0.6, 5.16], [6.32, 6.71, 0.82], [5.98, 13.72, 0.51], [9.66, 6.09, 5.91], [9.0, 8.98, 3.02], [4.71, 5.26, 11.23], [4.49, 4.32, 3.33], [11.71, 4.74, 12.88], [13.74, 13.14, 2.09], [9.62, 12.64, 0.05], [6.62, 0.51, 2.77]], "Se": [[7.37, 1.8, 6.51], [0.35, 3.1, 7.15], [2.2, 7.06, 12.56], [4.62, 9.29, 3.91], [13.26, 10.02, 4.92], [3.91, 10.26, 10.34], [4.17, 5.87, 1.52], [10.78, 11.42, 11.96], [8.93, 12.26, 6.27], [4.39, 11.99, 1.07], [5.3, 13.87, 9.93], [13.88, 10.3, 10.66], [12.28, 12.22, 7.66], [11.07, 4.13, 0.98], [2.27, 12.63, 12.56], [5.62, 5.17, 5.23], [13.49, 6.54, 9.54], [1.04, 4.8, 1.38], [3.87, 1.89, 7.09], [13.18, 11.76, 0.26], [11.64, 5.21, 6.86], [6.22, 3.55, 10.0], [12.47, 6.63, 3.53], [2.53, 2.19, 10.57], [11.96, 13.13, 3.58], [1.55, 12.58, 3.49], [5.12, 1.49, 13.44], [7.14, 4.87, 13.66], [5.56, 8.67, 13.69], [7.97, 5.65, 7.47], [6.42, 2.91, 2.59], [0.12, 1.15, 0.83], [12.46, 7.0, 13.3], [13.14, 0.3, 11.0], [10.47, 8.42, 9.52], [3.24, 5.61, 9.24], [11.11, 1.36, 6.47], [5.03, 7.82, 7.28], [9.41, 4.46, 4.11], [7.28, 12.59, 12.98], [1.77, 13.21, 8.54], [7.97, 11.14, 3.0], [0.78, 8.82, 1.73], [5.13, 13.46, 4.28], [7.28, 10.48, 10.46], [8.96, 0.57, 3.2], [5.68, 11.42, 7.03], [9.25, 8.09, 12.99], [9.95, 8.39, 5.24], [1.89, 9.82, 7.36], [9.39, 0.29, 9.56], [1.8, 6.95, 4.82], [13.04, 2.77, 3.72], [10.77, 9.67, 1.61], [7.69, 7.05, 2.75], [6.83, 6.81, 10.49], [2.57, 3.13, 3.91], [10.2, 4.54, 11.07], [13.82, 3.82, 12.18], [10.06, 0.93, 13.34]]}}, "density": {"method": "The volume that VASP's r²SCAN+rVV10 gave after the learned potential's quench.", "known_error": "It was about 4% under the measured density in 32 chalcogenide glasses and films.", "g_per_cm3": 4.55}, "thermal_conductivity": {"method": "Calculated by the harmonic theory of Allen and Feldman, in r²SCAN+rVV10 without spin, by our plane-wave PAW DFT code. That relaxed the cell's atoms again at its volume, to 0.003 eV/Å, and found its force constants by perturbation theory, at 420 eV and Γ. They were interpolated to 4×4×4 wavevectors, with the long-ranged forces of the Born charges. A mode's diffusivity sums its couplings to the others by the heat flux, and we gave that sum's delta function a Gaussian's standard deviation of 0.43 meV, which is four spacings of the lower half of the modes. The modes have Bose–Einstein statistics, and the structure is frozen at every temperature. Anharmonicity, the long free paths of sound waves, any electrons' heat and a film's interfaces are left out.", "known_error": "It usually reads low, and it failed its check on changes. For about 35 chalcogenide glasses and films at room temperature, it gave a median of about 0.75 of the measured value, and 0.6 to 1.15 for eight in ten. Most bulk selenides read about 0.7, as did Ge₂Sb₂Te₅, the best-measured film, while one laboratory's films and two Te-rich glasses mostly read high. It followed the changes among bulk Ge–Ga–Se glasses, but among like tellurides it did worse than assuming none. Other temperatures are unchecked, and many such glasses soften or crystallise below 600 K.", "at_300_k_w_per_m_k": 0.178, "along_x_y_and_z_at_300_k_w_per_m_k": [0.188, 0.162, 0.183], "by_temperature_w_per_m_k": {"100 K": 0.156, "150 K": 0.168, "200 K": 0.173, "250 K": 0.176, "300 K": 0.178, "400 K": 0.179, "500 K": 0.18, "600 K": 0.181}}, "dielectric_response": {"method": "Perturbation theory in r²SCAN+rVV10 by our DFT code, on one shifted k-point, with the ions' part from the harmonic modes at Γ. One soft mode can dominate that part in a cell.", "known_error": "These weren't checked against measurements, and defect levels in a quenched cell's gap can inflate them. In 99 chalcogenide cells the electronic constant was a median 6% above that of a method in VASP, and the static one 9%.", "electronic_dielectric_constant": 7.32, "static_dielectric_constant": 12.1, "mean_born_charges_e": {"Ga": 2.36, "Ge": 2.37, "Se": -1.58}}, "run_times": ["r²SCAN+rVV10 relaxation, perturbation theory with a field and Allen–Feldman sums in our DFT code (100 atoms): 3,455 s on 16 vCPUs (AMD EPYC)."]}